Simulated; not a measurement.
{"material": "Pnnm NiSb₂(101) on C2 Ni₅Ge₃(100)", "family": "joints between two conductors", "design": {"substrate": "Ni5Ge3", "film": "NiSb2", "fit": 1}, "method": "One abrupt interface between two stoichiometric slabs in vacuum, at 0 K, with the film strained to the substrate. Indices are on the axes of each space group's standard setting. Each crystal was relaxed beforehand in r²SCAN+rVV10 in VASP. The learned potential PET-MAD ranked its faces and endings, and with D3 chose the arrangement, and but for magnetic metals and some other magnets set the film's thinning and inner displacements and each slab's far face, which DFT holds as they are. r²SCAN+rVV10 in our DFT code (PAW, 480 eV, dipole correction) relaxed up to 6 Å on each side of the interface, and the same atoms of each slab alone, for up to three pairs of endings. The values are those of the pair with the highest work of separation less the cost of its two cuts, which is the potential's less what the bare slabs gain in DFT.", "check_against_measurements": {"summary": "The works were compared with published values for 30 pairs. The 6 pairs of solid elements, whose values rest on estimated surface energies, were 0.27 J/m² off (root mean square), but the 24 of a metal on a carbide, nitride or boride, mostly measured as liquid drops and then raised by 28% (the median by which the solid metals' calculated surface energies exceed their liquids' measured surface tensions), were 1.3 J/m² too high on average, and their differences hardly beat predicting none (1.15 against 1.26 J/m²). The work functions of 41 faces, nearly all of elements, were 0.31 eV off, and 0.11 eV too low on average. Works between other compounds, and the distance, are unchecked. About a fifth of the library was added after this comparison: most of its magnets, ordered alloys and semimetals, every crystal of over 24 atoms, and those with Pr, Nd or a noble gas.", "properties": {"work of separation": {"bar": "missed, with an error in a change of 1.18 J/m², against a bar of 0.45 and 1.44 for predicting no change", "least_change_taken_as_resolved": "1.45 J/m²"}, "contact potential": {"bar": "missed, with an error in a change of 0.41 eV, against a bar of 0.30 and 0.82 for predicting no change", "least_change_taken_as_resolved": "0.45 eV"}}}, "warnings": ["Nothing tests how far the two crystals would react in time, or whether this interface could be grown. Other faces, endings or oxygen contents can give very different values."], "substrate": {"formula": "Ni5Ge3", "space_group": "C2", "lattice_lengths_A": [10.693, 6.659, 6.286], "face": "(100)", "cells_in_the_ending": 1, "outer_planes_before_relaxing": "Ni₂, Ni₂Ge₂ at 0.8 Å, Ni₂ at 1.6 Å, Ni₂Ge₂ at 2.4 Å", "on_the_relaxed_bare_face": "each element's outermost atom lies at a depth of 0.0 Å for Ni and 0.3 Å for Ge", "bare_work_function_eV": 4.83}, "film": {"formula": "NiSb2", "space_group": "Pnnm", "lattice_lengths_A": [5.172, 6.294, 3.848], "face": "(101)", "cells_in_the_ending": 1, "outer_planes_before_relaxing": "Sb₂, Ni₂ at 0.7 Å, Sb₂ at 1.4 Å", "on_the_relaxed_bare_face": "each element's outermost atom lies at a depth of 0.0 Å for Sb and 0.8 Å for Ni", "note": "The lattice lengths are the unstrained crystal's, and the bare levels the strained film's.", "bare_work_function_eV": 4.67}, "fit": "1 cell of NiSb₂(101) on 1 of Ni₅Ge₃(100), with [010] along [001], in 41.9 Å² and 72 atoms; the film is strained by +3.3% and −0.1% in the plane and −0.8% along its normal", "values": {"work_of_separation_J_per_m2": 2.29, "shortest_distance_across_A": 2.42, "contact_potential_eV": -0.17}, "standard_errors": {}, "definitions": {"work_of_separation_J_per_m2": "The energy to part the interface into two relaxed slabs, with the film still strained.", "shortest_distance_across_A": "The shortest distance between an atom of the substrate and one of the film.", "contact_potential_eV": "The film's work function less the substrate's, on the bare faces that join."}, "search": ["the learned potential PET-MAD, with D3's dispersion, relaxed 48 placings of 3 pairs of endings, and has a work of separation of 2.56 J/m² for this one", "Ni₅Ge₃ ends, before relaxing and in one cell of its face, in Ni₂, Ni₂Ge₂ at 0.8 Å, Ni₂ at 1.6 Å, Ni₂Ge₂ at 2.4 Å", "NiSb₂ ends, before relaxing and in one cell of its face, in Sb₂, Ni₂ at 0.7 Å, Sb₂ at 1.4 Å"], "other_endings": ["in the same DFT with Ni₅Ge₃ ending in Ge, Ni₂ at 0.7 Å, Ni₂Ge₂ at 1.5 Å, Ni₂ at 2.3 Å (the cut goes through a plane of Ge₂, and leaves it partly filled, with Ge), which ranks 0.09 J/m² behind: contact potential −0.20 eV and work of separation 2.13 J/m², with a bare work function of 4.86 eV for Ni₅Ge₃ and Ni–Ge nearest across (its joined cell's furthest atom, of Ge, moved 0.54 Å)", "in the same DFT with Ni₅Ge₃ ending in Ge₂, Ni₂ at 0.7 Å, Ni₂Ge₂ at 1.5 Å, Ni₂ at 2.3 Å, which ranks 0.53 J/m² behind: contact potential −0.24 eV and work of separation 1.75 J/m², with a bare work function of 4.91 eV for Ni₅Ge₃ and Ni–Ge nearest across (its joined cell's furthest atom, of Ge, moved 0.53 Å)"], "bonding": "shortest distance across 2.42 Å (Sb–Ni, the film's atom first); contacts within 1.17 times their covalent radii and 0.7 Å of both atoms' shortest: Sb–Ni 16.7 per nm² at 2.42–2.73 Å, Ni–Ni 9.6 per nm² at 2.55–2.80 Å, Ni–Ge 4.8 per nm² at 2.57–2.76 Å, Sb–Ge 2.4 per nm² at 2.88 Å", "structure": {"cell_A": [[6.286, 0.0, 0.0], [0.0, 6.658, 0.0], [0.0, 0.0, 38.4]], "symbols": "Ge Ge Ni Ni Ge Ge Ni Ni Ni Ni Ni Ni Ge Ge Ni Ni Ge Ge Ni Ni Ge Ge Ni Ni Ni Ni Ni Ni Ge Ge Ni Ni Ge Ge Ni Ni Ge Ge Ni Ni Ni Ni Ni Ni Ge Ge Ni Ni Sb Sb Ni Ni Sb Sb Sb Sb Ni Ni Sb Sb Sb Sb Ni Ni Sb Sb Sb Sb Ni Ni Sb Sb", "substrate_atoms": 48, "positions_from_the_learned_potential_A": [[4.28, 2.2, 7.17], [1.15, 0.96, 7.17], [2.17, 3.14, 7.77], [5.32, 0.03, 7.77], [3.4, 5.17, 8.11], [0.26, 4.66, 8.14], [3.06, 0.77, 8.55], [6.2, 2.39, 8.54], [3.98, 3.11, 9.48], [0.83, 0.06, 9.49], [5.05, 5.37, 9.93], [1.95, 4.48, 9.93], [4.99, 1.08, 10.14], [1.84, 2.1, 10.14], [6.04, 3.2, 10.9], [2.88, 0.0, 10.92], [0.79, 5.6, 11.61], [3.93, 4.22, 11.61], [4.98, 6.64, 12.25], [1.83, 3.22, 12.26], [6.02, 2.03, 12.96], [2.88, 1.15, 12.98], [5.9, 4.35, 13.16], [2.79, 5.49, 13.17], [0.6, 6.58, 13.86], [3.72, 3.25, 13.89], [1.53, 2.16, 14.58], [4.71, 1.02, 14.58], [1.46, 4.47, 14.78], [4.6, 5.37, 14.79], [2.53, 6.51, 15.46], [5.65, 3.36, 15.47], [3.54, 2.31, 16.13], [0.41, 0.75, 16.12], [1.44, 3.37, 16.86], [4.59, 6.48, 16.88], [2.53, 5.39, 17.58], [5.64, 4.47, 17.65], [2.3, 1.05, 17.65], [5.57, 2.1, 17.57], [3.4, 3.22, 18.36], [0.16, 6.6, 18.53], [4.18, 5.42, 19.34], [1.35, 4.42, 19.25], [4.23, 1.09, 19.22], [1.22, 2.13, 19.41], [5.45, 3.23, 19.72], [2.15, 0.07, 19.98], [3.09, 5.09, 31.23], [1.77, 1.76, 31.23], [0.91, 4.03, 30.37], [3.95, 0.7, 30.37], [4.87, 3.02, 30.24], [6.28, 6.35, 30.24], [3.12, 6.31, 28.33], [1.74, 2.98, 28.33], [0.83, 5.36, 27.92], [4.03, 2.03, 27.92], [4.9, 4.35, 27.2], [6.24, 1.03, 27.2], [3.15, 1.85, 25.44], [1.73, 5.22, 25.47], [0.86, 0.89, 24.8], [3.97, 4.23, 24.82], [4.87, 6.54, 24.19], [6.27, 3.26, 24.21], [2.95, 4.3, 22.36], [1.72, 0.9, 22.37], [0.82, 3.21, 21.68], [3.97, 6.53, 21.75], [4.76, 2.23, 21.8], [6.2, 5.52, 20.99]], "relaxed_positions_A": [[4.28, 2.2, 7.17], [1.15, 0.96, 7.17], [2.17, 3.14, 7.77], [5.32, 0.03, 7.77], [3.4, 5.17, 8.11], [0.26, 4.66, 8.14], [3.06, 0.77, 8.55], [6.2, 2.39, 8.54], [3.98, 3.11, 9.48], [0.83, 0.06, 9.49], [5.05, 5.37, 9.93], [1.95, 4.48, 9.93], [4.99, 1.08, 10.14], [1.84, 2.1, 10.14], [6.04, 3.2, 10.9], [2.88, 0.0, 10.92], [0.79, 5.6, 11.61], [3.93, 4.22, 11.61], [4.98, 6.64, 12.25], [1.83, 3.22, 12.26], [6.02, 2.03, 12.96], [2.88, 1.15, 12.98], [5.9, 4.35, 13.16], [2.79, 5.49, 13.17], [0.6, 6.58, 13.86], [3.72, 3.25, 13.89], [1.53, 2.16, 14.58], [4.71, 1.02, 14.58], [1.44, 4.47, 14.77], [4.58, 5.37, 14.78], [2.51, 6.51, 15.46], [5.64, 3.36, 15.48], [3.53, 2.3, 16.15], [0.41, 0.8, 16.14], [1.43, 3.33, 16.85], [4.59, 6.49, 16.86], [2.56, 5.35, 17.56], [5.65, 4.49, 17.64], [2.29, 1.01, 17.66], [5.51, 2.12, 17.59], [3.35, 3.18, 18.43], [0.1, 6.65, 18.59], [4.17, 5.41, 19.33], [1.29, 4.45, 19.2], [4.21, 1.08, 19.27], [1.19, 2.14, 19.39], [5.43, 3.25, 19.73], [2.14, 0.09, 19.99], [3.08, 4.99, 31.3], [1.76, 1.66, 31.3], [0.9, 3.93, 30.44], [3.94, 0.6, 30.44], [4.86, 2.92, 30.31], [6.26, 6.25, 30.31], [3.1, 6.21, 28.4], [1.73, 2.89, 28.4], [0.82, 5.27, 27.99], [4.02, 1.94, 27.99], [4.89, 4.26, 27.27], [6.23, 0.93, 27.27], [3.15, 1.82, 25.49], [1.73, 5.21, 25.5], [0.86, 0.87, 24.85], [3.96, 4.21, 24.89], [4.87, 6.52, 24.21], [6.25, 3.23, 24.26], [2.94, 4.33, 22.42], [1.72, 0.94, 22.39], [0.81, 3.24, 21.69], [3.98, 6.56, 21.75], [4.77, 2.26, 21.84], [6.2, 5.54, 21.01]], "largest_force_eV_per_A": 0.017}, "run_times": ["structure search with the learned potential PET-MAD and D3 (72 atoms): 440 s on 16 vCPUs (AMD EPYC).", "r²SCAN+rVV10 relaxation of a slab in our DFT code, 7 runs (24 to 72 atoms): 66 to 366 s each on 16 vCPUs (AMD EPYC).", "r²SCAN+rVV10 single point of a slab in our DFT code, 7 runs (24 to 72 atoms): 24 to 422 s each on 16 vCPUs (AMD EPYC, Intel Xeon)."]}